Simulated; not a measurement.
{"series": "Reduction of Mo(V) with 4 × fluoride, at a net charge of q, to Mo(IV), with a proton for each electron", "what_changes": "the net charge q, by protons", "about": "These values are gathered from the members' own records, and the series may have further members that aren't given here. A pair of members is compared in the methods that have both. The methods disagree on it if two put it in opposite orders, each by more than any stated margin, and it's otherwise too close to tell if one is within that margin. Signs are counted likewise. A percentage is null where the mean size is within the margin. Agreement between methods doesn't show that they're right.", "quantities": [{"quantity": "standard potential against the hydrogen electrode, in V, with no outer waters", "methods_and_checks": ["Single points in def2-TZVPD and SMD water, with any CCSD(T) in a local approximation (DLPNO) and near its basis limit, on B3LYP-D4's structures and vibrations of the lowest forms that a learned potential proposed, at 25 °C. Each species' form was chosen by ωB97M-V, allowing for outer waters, and so needn't be its lowest without them, or in another method. Against 76 potentials that were measured, or follow from measured constants, ωB97M-V's values with no outer waters were 0.47 V off on average (83% of their mean size), with a mean error of +0.43. The other methods' average misses were: PBE0-D3(BJ) 0.36, r²SCAN-D4 0.27, LC-ωPBE-D3(BJ) 0.44, CCSD(T) 0.29 (on 12). Between like-charged cases that differ only in the ion or the ligand, the 104 changes were off by 29% of their measured mean size, and 99% of the 83 of 0.2 V or more had the right sign. Within one oxidation state, the 46 changes were off by 18% of their measured mean size, and 100% of the 35 of 0.2 V or more had the right sign. The check of ωB97M-V, whose marks were 0.3 V, 50% and 85%, was missed."], "members": [{"member": "q = 0", "note": "[MoOF₃(HF)(H₂O)] + H⁺ + e⁻ ⇌ [MoF₄(H₂O)₂]. Its record lists a doubt.", "ωB97M-V": 0.38, "PBE0-D3(BJ)": 0.26, "r²SCAN-D4": 0.02, "LC-ωPBE-D3(BJ)": 0.49}, {"member": "q = −1", "note": "[MoOF₄(H₂O)]⁻ + H⁺ + e⁻ ⇌ [MoF₄(OH)(H₂O)]⁻.", "ωB97M-V": -0.34, "PBE0-D3(BJ)": -0.42, "r²SCAN-D4": -0.7, "LC-ωPBE-D3(BJ)": -0.27}, {"member": "q = −2", "note": "[MoOF₄(OH)]²⁻ + H⁺ + e⁻ ⇌ [MoF₄(OH)₂]²⁻.", "ωB97M-V": -0.21, "PBE0-D3(BJ)": -0.31, "r²SCAN-D4": -0.6, "LC-ωPBE-D3(BJ)": -0.14}], "agreement": {"margin": 0.05, "all methods": {"on_each_member's_sign": {"agree": 2, "disagree": 0, "too_close_to_tell": 1}, "on_each_pair's_order": {"agree": 3, "disagree": 0}}, "PBE0-D3(BJ) against ωB97M-V": {"on_each_member's_sign": {"agree": 3, "disagree": 0}, "on_each_pair's_order": {"agree": 3, "disagree": 0}, "mean_difference": -0.1, "mean_absolute_difference_as_percent_of_the_mean_size": 32.3, "mean_absolute_difference_in_changes_between_members_as_percent_of_their_mean_size": 5.6}, "r²SCAN-D4 against ωB97M-V": {"on_each_member's_sign": {"agree": 2, "disagree": 0, "too_close_to_tell": 1}, "on_each_pair's_order": {"agree": 3, "disagree": 0}, "mean_difference": -0.37, "mean_absolute_difference_as_percent_of_the_mean_size": 119.4, "mean_absolute_difference_in_changes_between_members_as_percent_of_their_mean_size": 4.2}, "LC-ωPBE-D3(BJ) against ωB97M-V": {"on_each_member's_sign": {"agree": 3, "disagree": 0}, "on_each_pair's_order": {"agree": 3, "disagree": 0}, "mean_difference": 0.0833, "mean_absolute_difference_as_percent_of_the_mean_size": 26.9, "mean_absolute_difference_in_changes_between_members_as_percent_of_their_mean_size": 5.6}}}, {"quantity": "standard potential against the hydrogen electrode, in V, with 12 outer waters", "methods_and_checks": ["Single points in def2-TZVPD and SMD water, with any CCSD(T) in a local approximation (DLPNO) and near its basis limit, on B3LYP-D4's structures and vibrations of the lowest forms that a learned potential proposed, at 25 °C. Any CCSD(T) has ωB97M-V's outer waters. All methods share their arrangements, which scatter by about 6 kJ/mol a solute, so small differences between members may be chance. Against 76 potentials that were measured, or follow from measured constants, ωB97M-V's values with 12 outer waters were 0.20 V off on average (34% of their mean size), with a mean error of +0.12. The other methods' average misses were: PBE0-D3(BJ) 0.19, r²SCAN-D4 0.31, CCSD(T) 0.08 (on 12). Between like-charged cases that differ only in the ion or the ligand, the 104 changes were off by 35% of their measured mean size, and 96% of the 83 of 0.2 V or more had the right sign. Within one oxidation state, the 46 changes were off by 14% of their measured mean size, and 100% of the 35 of 0.2 V or more had the right sign. The check of ωB97M-V, whose marks were 0.3 V, 50% and 85%, was passed."], "members": [{"member": "q = −1", "note": "[MoOF₄(H₂O)]⁻ + H⁺ + e⁻ ⇌ [MoF₄(OH)(H₂O)]⁻.", "ωB97M-V": -0.21, "PBE0-D3(BJ)": -0.24, "r²SCAN-D4": -0.53}, {"member": "q = −2", "note": "[MoOF₄(OH)]²⁻ + H⁺ + e⁻ ⇌ [MoF₄(OH)₂]²⁻.", "ωB97M-V": -0.18, "PBE0-D3(BJ)": -0.25, "r²SCAN-D4": -0.54}], "agreement": {"margin": 0.05, "all methods": {"on_each_member's_sign": {"agree": 2, "disagree": 0}, "on_each_pair's_order": {"agree": 0, "disagree": 0, "too_close_to_tell": 1}}, "PBE0-D3(BJ) against ωB97M-V": {"on_each_member's_sign": {"agree": 2, "disagree": 0}, "on_each_pair's_order": {"agree": 0, "disagree": 0, "too_close_to_tell": 1}, "mean_difference": -0.05, "mean_absolute_difference_as_percent_of_the_mean_size": 25.6, "mean_absolute_difference_in_changes_between_members_as_percent_of_their_mean_size": null}, "r²SCAN-D4 against ωB97M-V": {"on_each_member's_sign": {"agree": 2, "disagree": 0}, "on_each_pair's_order": {"agree": 0, "disagree": 0, "too_close_to_tell": 1}, "mean_difference": -0.34, "mean_absolute_difference_as_percent_of_the_mean_size": 174.4, "mean_absolute_difference_in_changes_between_members_as_percent_of_their_mean_size": null}}}]}